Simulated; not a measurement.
{"formula": "BaSnO3", "space_group": "Pm-3m", "property": "sound speeds, the Debye temperature, and rough estimates of the thermal conductivity", "method": {"name": "Christoffel's equation for sound, starting from the crystal as relaxed in PBE+D3", "program": "dft", "run_in": "PBE+D3", "by_quantity": ["Debye temperature, longitudinal speed of sound, transverse speed of sound: PBE+D3, from the elastic constants"], "in_general": "The elastic constants, from strained cells in the ground state's own method, give the speeds and the Debye temperature. Cahill's model gives the conductivity of a glass, and Slack's formula a rough one for the crystal, with no scattering calculated and the anharmonicity guessed from Poisson's ratio. In our test on 51 measured crystals, with r²SCAN's elastic constants, Slack's was typically off by a factor of 2.6, either way. The ground state's own program gives the stresses. Our own scripts fit the elastic constants to them, and apply the published formulas."}, "structure": {"cell": {"a": 4.149}, "sites": [["Ba", "1a", 0, 0, 0], ["Sn", "1b", 0.5, 0.5, 0.5], ["O", "3c", 0, 0.5, 0.5]], "relaxed_in": "PBE+D3", "starting_structure": "a measured one from the Crystallography Open Database"}, "values": {"longitudinal_sound_speed_of_a_polycrystal_in_km/s": 6.14, "shear_sound_speed_of_a_polycrystal_in_km/s": 3.63, "Debye_mean_of_the_sound_speeds_in_km/s": 4.02, "highest_sound_speed_in_any_direction_in_km/s": 6.15, "lowest_sound_speed_in_any_direction_in_km/s": 3.62, "acoustic_impedance_of_a_polycrystal_in_MRayl": 43.4, "Debye_temperature_from_the_elastic_constants_in_K": 494, "least_lattice_thermal_conductivity_at_300_K_by_Cahill's_model_in_W/(m_K)": 1.08, "lattice_thermal_conductivity_at_300_K_by_Slack's_formula_in_W/(m_K)": 33.1}, "notes_on_the_results": {"notes": ["Sound, from the elastic constants by the DFT code's PBE+D3: in a polycrystal 6.14 km/s lengthwise and 3.63 in shear, from a bulk modulus of 142 GPa, a shear modulus of 93.3 GPa and a density of 7.07 g/cm³. Its acoustic impedance is 43.4 MRayl.", "The three waves' speeds in km/s are 6.15, 3.62 and 3.62 along a. Over all directions they range from 3.62 to 6.15.", "Debye temperature: 494 K, from a mean speed of 4.02 km/s, which is over the single crystal's directions and weights the slowest waves most.", "Cahill's model gives 1.08 W/(m K) at 300 K for the conductivity that its lattice would have as a glass, which is roughly the least that it could have.", "Slack's formula gives 33 W/(m K) at 300 K, for 5 atoms in the primitive cell and a Grüneisen parameter of 1.41, which is only guessed from Poisson's ratio, 0.23. No scattering of phonons was calculated."]}, "run_times": {"this_calculation": ["PBE+D3 relaxation in a fixed cell for the elastic constants, 2 runs (5 atoms, 686 k-points, 1 step): 4 s each on 4 vCPUs (Intel Xeon)."]}}